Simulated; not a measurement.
{"title": "A matched pair for the selective deposition of HfO₂: HfCp₂Me₂, with AcOH as the inhibitor, on Ru(0001) and on HfO₂", "precursor": "HfCp₂Me₂ [bis(cyclopentadienyl)dimethylhafnium]", "inhibitor": "AcOH [acetic acid]", "co-reactant": "H₂O [water]", "series": ["Selective deposition: each precursor, after AcOH [acetic acid], on two surfaces. The first is bare Ru(0001), and the second is amorphous HfO₂ with 6.7 OH per nm²", "Selective deposition: HfCp₂Me₂ [bis(cyclopentadienyl)dimethylhafnium], after each inhibitor, on two surfaces. The first is bare Ru(0001), and the second is amorphous HfO₂ with 6.7 OH per nm²"], "method": "Plane-wave PAW DFT, on periodic slabs. Learned potentials quenched any glass and proposed the poses and paths, and r²SCAN+rVV10 refined the lowest, so it gives the structures, bond lengths and charges. The other functionals' energies are single points on those structures, with hybrids only where the slab has a gap. A lower pose or path may exist, and only a few sorts of first reaction were searched. On a layer those were up to three sorts at what is left of the surface, and one attack on the inhibitor.", "known_errors": "Such calculations failed our test of whether they predict a measured selectivity. A kinetic rule, which we fixed beforehand, turned their energies into a call of growth on one surface, on the other, or with no selectivity. It was right for 22 of 50 published cases (44%), where always saying “no selectivity” is right for 25. Of the 25 selective cases it got 6 and had 3 backwards, and it called 9 of the other 25 selective. Where all the functionals agreed it was right for 19 of 38. On 24 further cases it got 11, as does that same guess. This tests the slabs, the energies and that rule together, and says nothing of any one energy's accuracy. The simpler comparisons of rates that are given here weren't tested themselves, and neither they nor the methods' agreement should be read as a forecast of whether or where a film grows. Each surface is one small, ideal patch, which is taken to stay as it is. A rate is that of the most reactive site that was found, however scarce, so a face with few such sites can seem as reactive as one with many. Steps, grain boundaries, dirt, later reactions, the precursor's decomposition in the gas and the growth of nuclei are left out, so a ratio of first steps' rates isn't a film's selectivity. This method's transition states missed our check against measurements: r²SCAN+rVV10 put 18 of 19, mostly of small molecules on silicon and metals, lower against the gas than experiments do, and was off by 0.38 eV on average (76% of their mean size, or 3.7 decades in a rate at 250 °C), and rev-vdW-DF2 by 0.30 eV (59%). A second check judged r²SCAN+rVV10's mean errors by pass marks that we fixed beforehand. Its measurements are mostly of small molecules, and its desorptions mostly of weakly bound ones, near 200 K. The 55 free-energy barriers to desorption from metals were 22% off, mostly too high, which passes, but is no better than guessing one value for all (rev-vdW-DF2 was 30% off, mostly too low, and misses). Without Au and Ag r²SCAN+rVV10's error is 32%, which would miss. The 31 on bare oxides and graphite were 18% off, which passes (rev-vdW-DF2 was 29% off, and misses). The 20 prefactors of desorption were 1.5 decades off, mostly too high, which only just passes, but is no better than guessing one value for all. The 16 free-energy barriers to a first reaction on metals were 26% off, mostly too low, which misses (rev-vdW-DF2 was 26% off, mostly too low, and misses). The 14 free-energy barriers to a layer's decomposition on metals were 51% off, mostly too high, which misses, and is no better than guessing one value for all (rev-vdW-DF2 was 50% off, and misses). The worst was four times too high, in a perfect layer that left its fragments no free site, and 3 more layers gave no value. The 10 chances that a precursor reacts at a collision were 4.2 decades off, too high in 8, which misses, and is no better than guessing one value for all (rev-vdW-DF2 was 4.0 decades off, too high in 8, and misses). About half of those references are our estimates from the dose that saturates a face, whereas the calculation is for its best site. The 12 chances that H₂ or CH₄ reacts at a collision with a metal were 1.6 decades off, too high in 12, which passes (rev-vdW-DF2 was 1.0 decades off, too high in 10, and passes). The 43 full layers' densities were 27% off, which misses. On metals the outcome was right for 42 of 43 molecules that react on heating, and 18 of 27 that leave whole, which misses. Another 5 of its slowest cases hadn't ended. No rate was checked for a precursor of Mo, Ru or Hf, on a native oxide, or for any precursor on a layer.", "definitions": "Energies are electronic ones, in eV, with no zero-point term. A binding energy, a top and a reaction energy count from the surface and the molecule apart, and are negative where they lie lower. A reaction's top is its highest saddle, or what stands in for one, and its products may lie higher still. Its barrier is that top above the whole molecule's bound state, as it's given. No barrier was searched between that state and the gas or a path's start, so the desorption barrier is taken as the binding's size. A reaction's values are those of the site where its path was followed, and its product may lie lower at another. A table of the fastest reaction's rates takes each method's own fastest at each temperature. But on a layer each reaction's way in from the gas was followed too, and gives the top where it's the harder step. A layer's loss counts from the intact layer, with any co-reactant apart. It's that of one of the better-held molecules, so a weaker one may go sooner, and the last ones later. A method that has no value for it is given r²SCAN+rVV10's in the fates. Those and the uptakes are a freshly dosed layer's, before any co-reactant. A star marks what is bound to the surface, and ·H a molecule or ligand that has taken up a hydrogen.", "rates": {"about": "Rates are by transition-state theory, from each named method's energies on r²SCAN+rVV10's structures, with a value for each temperature. The spread is the range of the methods' logarithms. rev-vdW-DF2 and optB88-vdW are close kin, so their agreement shows little. Gases are ideal, with their translation, rigid rotation, symmetry number and spin. Calculated vibrations are r²SCAN+rVV10's harmonic ones, of the whole molecule and of the surface's light atoms that it engages. A small imaginary one counts as real, and any under 50 cm⁻¹ is raised to that. Estimated vibrations come from a rule of ours, which turns a gas's rigid motions into soft vibrations and is fitted to calculated ones, so their prefactors are only typical ones. On 919 calculated states, most of them outside that fit, it misses the free energy's thermal part by 12% on average (about 13-fold in a rate at 280 °C), and by far more with bulky ligands, so it's shifted to match a like calculated state where there is one. For a bulky precursor that is bonded or reacting on an insulator's layer, that shift instead comes from fits of ours to how tightly its structure is held, made on about 4,000 calculated states. With each face left out in turn, they miss those states' thermal part by 5% on average (about threefold in a rate at 250 °C). They're less sure in the most crowded states, and at a top that is no saddle. On a conductor's layer the same fits are used, and are less sure, since they were made on insulators. They're corrected there by half of their mean miss on the clean face, for that precursor or else for others. Every site is taken to cover 0.2 nm², to match the calculated one, to ignore its neighbours and to trap each molecule that strikes it while it's empty. Desorption follows from that by detailed balance. “At once” marks a constant over kT/h, about 10¹³ s⁻¹, where this theory fails and no spread is given. A reaction's rate is how fast an unreacted site is converted for good, if that were its only reaction. A product can fall back until its by-product leaves, or until a further step uses it up, which is assumed to take a second. Only the time that a site spends unreacted is counted, so a rate can exceed that step's. A reaction with no barrier, whose product lies below the bound molecule, is taken straight from the gas, with no wait as that molecule, so its rate is an upper limit. A layer's group that leaves as a molecule counts as lost only once it's in the gas. An H atom that splits off an arriving molecule on a metal is assumed not to return. The rate includes the wait for a molecule, so it can't exceed the collisions, and methods that all reach that limit may still differ on the barrier. Tunnelling, other conformers and a weakly bound molecule's free gliding are left out, so the spread isn't the whole error. These are single steps on an ideal face, and not rates of growth.", "celsius": [150, 250, 350], "pressures_Pa": {"precursor": 10, "inhibitor": 100, "co-reactant": 100}}, "surfaces": {"Ru(0001)": {"is": "bare Ru(0001)", "work_function_eV": {"r²SCAN+rVV10": 5.15}}, "HfO₂": {"is": "amorphous HfO₂ with 6.7 OH per nm²", "note": "This is one patch of 1.2 nm² of one glass, whose sites differ from each other and from other patches'.", "slab's_band_edges_from_the_vacuum_eV": {"r²SCAN+rVV10": {"highest_filled": -5.69, "lowest_empty": -1.4}, "HSE06-D3(BJ)": {"highest_filled": -6.39, "lowest_empty": -1.07}}}}, "inhibitor_on_the_clean_surfaces": {"Ru(0001)": {"whole_molecule": {"shortest_distances_Å": {"its O to the face's Ru": 2.15}, "its_most_stretched_bond": "O–H, by 4%", "bader_charge_of_the_bound_molecule_e": -0.04, "binding_energy_eV": {"r²SCAN+rVV10": -1.11, "rev-vdW-DF2": -0.92, "optB88-vdW": -0.95, "spread": "0.19 eV (17%)"}, "vibrations": "calculated", "desorption": {"log10_prefactor_per_second_at_250_C": 16.7, "log10_rate_constant_per_second": {"r²SCAN+rVV10": [4.2, 6.6, 8.2], "rev-vdW-DF2": [6.4, 8.4, 9.7], "optB88-vdW": [6.1, 8.1, 9.5], "spread": [2.2, 1.8, 1.5]}}}, "fastest_reaction_by_r²SCAN+rVV10_at_250_C": {"equation": "AcOH → OAc* + H*, by O–H scission", "doubts": ["Some of these results are doubtful; see the notes after them."], "sort": "scission of its O–H bond", "lengths_at_its_top_Å": {"O–H, parting": 1.25}, "bader_charge_of_the_gas's_atoms_at_its_end_e": -0.89, "reaction_energy_eV": {"r²SCAN+rVV10": -2.26, "rev-vdW-DF2": -1.93, "optB88-vdW": -1.94, "spread": "0.33 eV (15%)"}, "vibrations": "calculated and estimated", "log10_prefactor_per_second_at_250_C": 12.8, "notes_on_the_results": {"doubts": ["Its reaction energy is that of a lower form of the product, to which no way was calculated."]}}, "other_reactions": [{"equation": "AcOH → C₂H₃O₂* + H*, by C–H scission", "doubts": ["Some of these results are doubtful; see the notes after them."], "r²SCAN+rVV10": {"reaction_energy_eV": -1.68}, "notes_on_the_results": {"doubts": ["Its reaction energy is that of a lower form of the product, to which no way was calculated."]}}]}, "HfO₂": {"cell": "1.19 nm², 105 atoms before the gas, 1×1 k-points and 540 eV", "whole_molecule": {"shortest_distances_Å": {"its O to the face's Hf": 2.34, "its H to the face's O": 1.51}, "its_most_stretched_bond": "O–H, by 7%", "bader_charge_of_the_bound_molecule_e": -0.03, "binding_energy_eV": {"r²SCAN+rVV10": -1.33, "rev-vdW-DF2": -1.14, "optB88-vdW": -1.29, "HSE06-D3(BJ)": -1.31, "ωB97M-V": -1.31, "spread": "0.19 eV (14%)"}, "vibrations": "calculated", "desorption": {"log10_prefactor_per_second_at_250_C": 17.5, "log10_rate_constant_per_second": {"r²SCAN+rVV10": [2.5, 7.3], "rev-vdW-DF2": [4.8, 7.2, 8.9], "optB88-vdW": [3.0, 5.8, 7.7], "HSE06-D3(BJ)": [2.8, 5.6, 7.5], "ωB97M-V": [2.7, 5.6, 7.5]}}}, "fastest_reaction_by_r²SCAN+rVV10_at_250_C": {"equation": "OH* + AcOH → OAc* + H₂O", "sort": "condensation of its O–H with the face's O–H group", "lengths_at_its_top_Å": {"O–H, parting": 1.2, "H–O, forming": 1.23, "Hf–O, forming": 2.49}, "reaction_energy_with_the_by_product_in_the_gas_eV": {"r²SCAN+rVV10": -0.66, "rev-vdW-DF2": -0.55, "optB88-vdW": -0.63, "HSE06-D3(BJ)": -0.63, "ωB97M-V": -0.67, "spread": "0.12 eV (18%)"}, "desorption_barrier_of_the_by_product_eV": {"r²SCAN+rVV10": 0.53, "rev-vdW-DF2": 0.41, "optB88-vdW": 0.46, "HSE06-D3(BJ)": 0.51, "ωB97M-V": 0.46, "spread": "0.12 eV (23%)"}, "vibrations": "calculated and estimated", "log10_prefactor_per_second_at_250_C": 13.1}, "other_reactions": [{"equation": "AcOH → OAc* + H*, by O–H scission", "r²SCAN+rVV10": {"reaction_energy_eV": -1.57}, "notes_on_the_results": {"doubts": ["No barrier was found.", "At 250 °C its product mostly falls back."]}}]}}, "inhibitor_layers": {"Ru(0001)": {"form": "a layer of C₂H₃O₂ from AcOH, held by O–Ru bonds (AcOH → C₂H₃O₂* + ½ H₂)", "molecules_in_the_cell": 12, "molecules_per_nm2": 7.6, "height_Å": 4.6, "bonds_to_the_face": {"O–Ru": {"for_each_molecule": 2.0, "mean_Å": 2.08}}, "share_of_the_face_hidden_from_above": 0.99, "widest_opening_from_above_Å": 0.4, "energy_of_adding_the_first_eV": {"r²SCAN+rVV10": -1.55, "rev-vdW-DF2": -1.35, "optB88-vdW": -1.44, "spread": "0.20 eV (13%)"}, "loss_by_heat": {"equation": "C₂H₃O₂* → C₂H₃O* + O*", "doubts": ["An acid's layer on a metal may also decompose by C–H scission, which wasn't searched, and so may go far sooner than this.", "Some of these results are doubtful; see the notes after them."], "reaction_energy_eV": {"r²SCAN+rVV10": 2.07, "rev-vdW-DF2": 2.01, "optB88-vdW": 2.04, "spread": "0.06 eV (3%)"}, "vibrations": "calculated and estimated", "log10_rate_of_crossing_its_top_per_molecule_per_second": {"r²SCAN+rVV10": [-19.1, -12.9, -8.7], "rev-vdW-DF2": [-18.3, -12.3, -8.2], "optB88-vdW": [-19.3, -13.0, -8.8], "spread": [1.0, 0.7, 0.6]}, "notes_on_the_results": {"doubts": ["By r²SCAN+rVV10 at 250 °C its product mostly falls back, so its rate of crossing is an upper limit on its decomposing by this path.", "In C₂H₃O₂* → C₂H₃O* + O* nothing was followed to the gas. Its products lie where the path ended, which may be far above their lowest places. So the molecule may decompose nearly as fast as it crosses that top."]}}, "loss_by_H₂O": {"equation": "C₂H₃O₂* + H₂O → AcOH + OH*", "doubts": ["Some of these results are doubtful; see the notes after them."], "note": "In r²SCAN+rVV10 its top is crossed far faster than this, and the rate is set by the escape of what leaves.", "reaction_energy_with_the_by_product_adsorbed_eV": {"r²SCAN+rVV10": 0.48, "rev-vdW-DF2": 0.65, "optB88-vdW": 0.63, "spread": "0.17 eV (35%)"}, "reaction_energy_with_the_by_product_in_the_gas_eV": {"r²SCAN+rVV10": 1.57, "rev-vdW-DF2": 1.38, "optB88-vdW": 1.5, "spread": "0.19 eV (12%)"}, "vibrations": "calculated", "log10_rate_per_molecule_per_second": {"r²SCAN+rVV10": [-10.6, -7.1, -4.7], "rev-vdW-DF2": [-8.4, -5.7, -4.3], "optB88-vdW": [-9.8, -6.5, -4.5], "spread": [2.2, 1.4, 0.4]}, "notes_on_the_results": {"doubts": ["This is of H₂O's binding. The face has rearranged under the bound molecule, in that 1 of its Ru–O bonds parted. The binding includes that, and no barrier to it was searched for."]}}}, "HfO₂": {"height_Å": 2.2, "bonds_to_the_face": {"C–Hf": {"for_each_molecule": 0.2, "mean_Å": 2.74}, "O–Hf": {"for_each_molecule": 2.4, "mean_Å": 2.26}}, "share_of_the_face_hidden_from_above": 0.95, "widest_opening_with_one_missing_Å": 1.4, "energy_of_adding_the_first_eV": {"r²SCAN+rVV10": -0.66, "rev-vdW-DF2": -0.55, "optB88-vdW": -0.63, "HSE06-D3(BJ)": -0.63, "ωB97M-V": -0.67, "spread": "0.12 eV (18%)"}, "loss_by_H₂O": {"equation": "C₂H₃O₂* + H₂O → AcOH + OH*", "doubts": ["Where a top has no imaginary vibration, its softest one is taken as the reaction's.", "Some of these results are doubtful; see the notes after them."], "reaction_energy_with_the_by_product_in_the_gas_eV": {"r²SCAN+rVV10": 0.88, "rev-vdW-DF2": 0.72, "optB88-vdW": 0.86, "ωB97M-V": 0.97}, "vibrations": "calculated", "log10_rate_per_molecule_per_second": {"r²SCAN+rVV10": [-5.6, -4.2, -3.2], "rev-vdW-DF2": [-6.4, -4.9, -3.8], "optB88-vdW": [-5.7, -4.3, -3.3], "HSE06-D3(BJ)": [-6.5, -5.0, -3.9], "ωB97M-V": [-6.0, -4.5, -3.5], "spread": [0.9, 0.7]}, "notes_on_the_results": {"doubts": ["Another proposed path, which might be lower, came to nothing in DFT.", "Its top has no imaginary vibration among the atoms that were moved, so it's very flat, or needs more of the face to move.", "The layer is crowded, in that its weakest molecule gains 0.8 eV less than a lone one in r²SCAN+rVV10. Any one molecule's loss can relieve that, so a fast loss may only thin the layer."]}}, "notes_on_the_results": {"doubts": ["At 200 °C, with the inhibitor at 100 Pa and what it gives off at 0.1 Pa, this layer's free energy is about 0.3 eV a cell above that of a layer of 7 molecules, by r²SCAN+rVV10 and a lone molecule's thermal terms. So it would fill only with more of the inhibitor, or less of that gas."]}}}, "precursor_on_a_full_layer": {"Ru(0001)": {"cell": "1.57 nm², with 184 atoms in the slab and its layer, 2×2 k-points and a cutoff of 540 eV", "not_searched": ["The clean face's reaction HfCp₂Me₂ → Hf(C₅H₅)₂Me* + Me* wasn't searched here."], "whole_molecule": {"shortest_distances_Å": {"its H to an inhibitor's H": 2.13}, "height_of_its_Hf_above_the_undisturbed_layer's_highest_heavy_atom_Å": 4.5, "bader_charge_of_the_bound_molecule_e": 0.0, "binding_energy_eV": {"r²SCAN+rVV10": -0.47, "rev-vdW-DF2": -0.4, "optB88-vdW": -0.62, "spread": "0.22 eV (47%)"}, "vibrations": "estimated", "desorption": {"log10_rate_constant_per_second": {"r²SCAN+rVV10": ["at once", "at once", "at once"], "rev-vdW-DF2": ["at once", "at once", "at once"], "optB88-vdW": [11.7, 12.9, "at once"]}}}}, "HfO₂": {"cell": "1.19 nm², with 145 atoms in the slab and its layer, 1×1 k-points and a cutoff of 540 eV", "not_searched": ["The layer leaves no site for exchange of its Me with the face's O–H.", "The layer leaves no site for exchange of its C₅H₅ with the face's O–H.", "The clean face's reaction HfCp₂Me₂ → Hf(C₅H₅)₂Me* + Me* wasn't searched here."], "whole_molecule": {"shortest_distances_Å": {"its H to an inhibitor's O": 2.35}, "height_of_its_Hf_above_the_undisturbed_layer's_highest_heavy_atom_Å": 2.0, "bader_charge_of_the_bound_molecule_e": 0.01, "binding_energy_eV": {"r²SCAN+rVV10": -0.82, "rev-vdW-DF2": -0.71, "optB88-vdW": -1.02, "HSE06-D3(BJ)": -0.83, "ωB97M-V": -0.95, "spread": "0.31 eV (38%)"}, "vibrations": "estimated", "desorption": {"log10_prefactor_per_second_at_250_C": 17.8, "log10_rate_constant_per_second": {"r²SCAN+rVV10": [9.4, 11.0, 12.1], "rev-vdW-DF2": [10.7, 12.0, 12.9], "optB88-vdW": [7.0, 9.1, 10.5], "HSE06-D3(BJ)": [9.2, 10.9, 12.0], "ωB97M-V": [7.8, 9.8, 11.0], "spread": [3.7, 2.9, 2.4]}}}}}, "precursor_on_a_layer_with_one_molecule_missing": {"Ru(0001)": {"cell": "1.57 nm², with 177 atoms in the slab and its layer, 2×2 k-points and a cutoff of 540 eV", "not_searched": ["The clean face's reaction HfCp₂Me₂ → Hf(C₅H₅)₂Me* + Me* wasn't searched here."], "whole_molecule": {"bader_charge_of_the_bound_molecule_e": 0.01, "binding_energy_eV": {"r²SCAN+rVV10": -0.5, "rev-vdW-DF2": -0.42, "optB88-vdW": -0.64, "spread": "0.22 eV (44%)"}, "vibrations": "estimated", "desorption": {"log10_rate_constant_per_second": {"r²SCAN+rVV10": ["at once", "at once", "at once"], "rev-vdW-DF2": ["at once", "at once", "at once"], "optB88-vdW": [11.5, 12.7, "at once"]}}}, "fastest_reaction_by_r²SCAN+rVV10_at_250_C": {"equation": "[C₂H₃O₂]* + HfCp₂Me₂ → Me* + [C₂H₃O₂]Hf(C₅H₅)₂Me*, where the inhibitor's group is in square brackets", "doubts": ["Some of these results are doubtful; see the notes after them."], "sort": "an attack at the O that anchors the inhibitor, with a ligand going to the face's Ru", "lengths_at_its_top_Å": {"Hf–C, parting": 2.89, "Hf–O, forming": 2.14}, "vibrations": "estimated", "log10_prefactor_per_second_at_250_C": 10.8, "notes_on_the_results": {"doubts": ["Its saddle wasn't followed down to the reactants and the products.", "Its product is a neutral HfC₁₃H₁₆O₂ with no bond to the face or the layer, which could desorb. That wasn't calculated, so its rate isn't that of anything's staying, and leaves out any escape before that product falls back."]}}, "other_reactions": [{"doubts": ["Its way in between the inhibitors wasn't followed all the way from the gas, and may have a higher point.", "Some of these results are doubtful; see the notes after them."], "notes_on_the_results": {"doubts": ["Its top is a constrained structure, and no saddle.", "Its top is a structure with its bonds held at the far end of the learned potential's path, which was still rising there.", "Its product is a neutral HfC₉H₁₄O₂ with no bond to the face or the layer, which could desorb. That wasn't calculated, so its rate isn't that of anything's staying, and leaves out any escape before that product falls back.", "The search moved inhibitors by up to 1.6 Å across the face, and the energies include that. No barrier to those moves was calculated, so the layer may block more than this shows.", "Other bonds changed too, or an inhibitor was pushed up, and the energies include that."]}}]}, "HfO₂": {"cell": "1.19 nm², with 140 atoms in the slab and its layer, 1×1 k-points and a cutoff of 540 eV", "not_searched": ["The clean face's reaction HfCp₂Me₂ → Hf(C₅H₅)₂Me* + Me* wasn't searched here."], "whole_molecule": {"shortest_distances_Å": {"its H to an inhibitor's O": 2.2}, "height_of_its_Hf_above_the_undisturbed_layer's_highest_heavy_atom_Å": 2.3, "bader_charge_of_the_bound_molecule_e": 0.0, "binding_energy_eV": {"r²SCAN+rVV10": -0.74, "rev-vdW-DF2": -0.63, "optB88-vdW": -0.92, "HSE06-D3(BJ)": -0.77, "ωB97M-V": -0.86, "spread": "0.29 eV (39%)"}, "vibrations": "estimated", "desorption": {"log10_prefactor_per_second_at_250_C": 17.8, "log10_rate_constant_per_second": {"r²SCAN+rVV10": [10.4, 11.8, 12.7], "rev-vdW-DF2": [11.6, 12.8, "at once"], "optB88-vdW": [8.1, 10.0, 11.2], "HSE06-D3(BJ)": [9.9, 11.5, 12.5], "ωB97M-V": [8.9, 10.6, 11.8], "spread": [3.5, 2.8, null]}}}, "fastest_reaction_by_r²SCAN+rVV10_at_250_C": {"equation": "O–H* + HfCp₂Me₂ → O–Hf(C₅H₅)₂Me* + CH₄", "doubts": ["Some of these results are doubtful; see the notes after them."], "sort": "exchange of its Me with the face's O–H", "lengths_at_its_top_Å": {"O–H, parting": 1.18, "Hf–C, parting": 2.59, "H–C, forming": 1.45, "Hf–O, forming": 2.19}, "reaction_energy_with_the_by_product_in_the_gas_eV": {"r²SCAN+rVV10": -1.38, "rev-vdW-DF2": -1.22, "optB88-vdW": -1.59, "HSE06-D3(BJ)": -1.26, "ωB97M-V": -1.44, "spread": "0.37 eV (27%)"}, "desorption_barrier_of_the_by_product_eV": {"r²SCAN+rVV10": 0.24, "rev-vdW-DF2": 0.21, "optB88-vdW": 0.31, "HSE06-D3(BJ)": 0.23, "ωB97M-V": 0.27, "spread": "0.10 eV (42%)"}, "vibrations": "calculated and estimated", "log10_prefactor_per_second_at_250_C": 11.6, "notes_on_the_results": {"doubts": ["Its saddle wasn't followed down to the reactants and the products.", "The search drew one of the face's own O atoms 2.8 Å up, and the energies include that. No barrier to that was calculated.", "The search drew one of the face's own O atoms 2.8 Å up in the products, and the energies include that. No barrier to that was calculated.", "Other bonds changed too, or an inhibitor was pushed up, and the energies include that."]}}, "other_reactions": [{"equation": "[C₂H₃O₂]* + HfCp₂Me₂ → Me* + [C₂H₃O₂]Hf(C₅H₅)₂Me*, where the inhibitor's group is in square brackets", "doubts": ["Some of these results are doubtful; see the notes after them."], "notes_on_the_results": {"doubts": ["At 250 °C its product mostly falls back.", "Its saddle wasn't followed down to the reactants and the products.", "Other bonds changed too, or an inhibitor was pushed up, and the energies include that."]}}]}}, "comparison": {"about": "These are calculated steps on ideal slabs, and no forecast of whether or where a film grows, even where the methods agree. A rule that we built on such steps called 22 of 50 published cases of selective deposition rightly (44%), where always saying “no selectivity” gets 25. What follows comes from the same states as the rates above. The precursor's uptake is how often an empty site gains it for at least a second. Where the bound molecule stays that long, every collision is assumed to count, less any that a calculated saddle before that state turns back. Otherwise it's the collisions times the chance of its likeliest reaction that leaves its central atom there. It has a range where a product can fall back or carry that atom off, or where the whole molecule, if it ignored its neighbours, would fill most sites but leaves within a second, as the further step that uses that state up takes a second or no time. Where r²SCAN+rVV10 has a by-product leave within that second, its calculated exit is the further step, and gives no range. By our own criterion the inhibitor stays where a lone molecule takes the layer's form within 100 s at 100 Pa, and then can't return to the gas within a second. A form that loses an H to a metal, or an acidic one to a bare metallic nitride's N or a metal's adsorbed O (whose hop to the metal is assumed), stays instead unless it's over 0.2 eV uphill in free energy, with that H adsorbed or gone as H₂ at 0.1 Pa, and always where we lack the H's energy. The layer is then taken to be complete, unless heat removes one of its molecules, or takes one over the top of a scission on a metal (other than a β hydrogen's), within a second, which may only thin it, and the precursor then has no rate. Nor has it where a form that wouldn't last crosses such a top, or loses one of two fragments other than H, sooner than it returns to the gas. Otherwise, where no form stays the surface is taken to be clean, though a few molecules may still break there, and where only another form does, whose layer wasn't calculated, the precursor has no rate. A layer is full by our own cut-off on what a further molecule gains, and a missing molecule's site is as it was before the inhibitor came. Further bonds, cross-links and reactions of a molecule's leftover ligands are left out, and only a few sorts of loss were searched. A form that has given off a by-product is assumed not to return, though on a hydroxylated oxide it might, by taking a neighbouring OH's proton.", "the_inhibitor's_fate": {"Ru(0001)": {"note": "These leave out a possible way of decomposing, which wasn't searched.", "r²SCAN+rVV10": ["stays", "stays", "stays"], "rev-vdW-DF2": ["stays", "stays", "stays"], "optB88-vdW": ["stays", "stays", "stays"]}, "HfO₂": {"note": "These leave out its decomposition, which has no calculated rate.", "r²SCAN+rVV10": ["stays but may not fill its layer", "stays but may not fill its layer", "stays but may not fill its layer"], "rev-vdW-DF2": ["stays but may not fill its layer", "stays but may not fill its layer", "stays but may not fill its layer"], "optB88-vdW": ["stays", "stays", "stays"], "HSE06-D3(BJ)": ["stays but may not fill its layer", "stays but may not fill its layer", "stays but may not fill its layer"], "ωB97M-V": ["stays but may not fill its layer", "stays but may not fill its layer", "stays"]}}, "log10_of_the_precursor's_uptake_on_Ru(0001)_over_that_on_HfO₂": {"without the inhibitor": {"r²SCAN+rVV10": [1.8, 2.7, 3.3], "rev-vdW-DF2": [3.8, 4.3, 4.7], "optB88-vdW": ["0.0 to 1.5", 2.5, 3.1], "spread": [3.8, 1.8, 1.6]}}, "at_250_C": {"the inhibitor": "By r²SCAN+rVV10, on Ru(0001) the inhibitor stays, and on HfO₂ it stays but may not fill its layer. On Ru(0001) the layer may decompose far sooner than calculated, by a scission that wasn't searched. On HfO₂ the full layer's free energy is about 0.3 eV a cell above that of 7 of its 8 molecules, with its by-product at 0.1 Pa, so it may not fill. On HfO₂ no rate is given for the layer's loss by heat. The film's own surface is like HfO₂, so in this model further doses of the inhibitor would fare on the film as they do there.", "without the inhibitor": "By r²SCAN+rVV10, on Ru(0001) the precursor binds by 2.0 eV and stays, and is assumed to be taken up at every collision, which is an upper limit, as any barrier on its way in is left out. On HfO₂ the precursor is taken up by reacting (O–H* + HfCp₂Me₂ → O–Hf(C₅H₅)₂Me* + CH₄), at about 10^1 s⁻¹. Its calculated uptake is at least tenfold faster on Ru(0001) by all 3 methods. It's over 1 s⁻¹ on both by r²SCAN+rVV10 and optB88-vdW."}}, "run_times": {"about": "Measured hours of all the calculations that this pair draws on, most of which other records share. A card is a GPU.", "programs": ["dft", "dft", "PET-MAD-S 1.6.0", "dft-python", "simple-dftd3 1.7"], "r²SCAN+rVV10": {"core_hours": 2096.16, "card_hours": 0.21}, "rev-vdW-DF2": {"core_hours": 265.5}, "optB88-vdW": {"core_hours": 287.75}, "HSE06-D3(BJ)": {"core_hours": 66.72, "card_hours": 0.25}, "ωB97M-V": {"core_hours": 255.94, "card_hours": 0.53}, "searches, and other runs": {"core_hours": 952.6, "card_hours": 0.39}}}